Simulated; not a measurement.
{"formula": "Ca2PtIn8", "space_group": "P4/mmm", "property": "plasma frequency and Fermi velocity", "method": {"name": "r²SCAN", "program": "The DFT code and BoltzTraP2 26.3.1", "known_error": "In our tests on 28 metals, its plasma frequencies missed the measured ones by 13% in the median and were mostly too high, most of all in the magnets Fe and FeSn, at 1.7 and 2.6 times the measured."}, "notes": ["BoltzTraP2 interpolated the bands from 528 irreducible k-points. The sums over the Fermi surface are at 300 K, without spin–orbit coupling. The plasma frequency is Drude's, unscreened. All electrons are taken to have one mean free path λ, which isn't calculated. Correlations that make electrons heavier are left out."], "structure": {"cell": {"a": 4.71, "c": 12.095}, "sites": [["Ca", "2g", 0, 0, 0.3083], ["Pt", "1a", 0, 0, 0], ["In", "2e", 0, 0.5, 0.5], ["In", "2h", 0.5, 0.5, 0.3029], ["In", "4i", 0, 0.5, 0.1249]], "relaxed_in": "r²SCAN", "starting_structure": "a calculated one from the Alexandria database"}, "values": {"plasma_frequency_eV": 5.11, "rms_fermi_velocity_1e5_m_per_s": 8.33, "resistivity_times_mean_free_path_1e-16_ohm_m2": 16.7, "lowest_plasma_frequency_eV": 4.32, "highest_plasma_frequency_eV": 5.46, "resistivity_times_mean_free_path_along_best_axis_1e-16_ohm_m2": 15.2, "resistivity_times_mean_free_path_along_worst_axis_1e-16_ohm_m2": 20.8}, "ground_state": {"method": "r²SCAN", "program": "dft", "energy_above_hull_meV_per_atom": 20, "magnetic_order": "none"}, "notes_on_the_results": {"notes": ["The plasma frequency is 5.46 eV in the ab plane and 4.32 along c, with a root mean square of 5.11. On their own k-mesh, these sums have 0.35 states per eV and atom at the Fermi level.", "The resistivity times λ is 15.2 × 10⁻¹⁶ Ω m² in the ab plane and 20.8 along c, with a harmonic mean of 16.7."]}, "run_times": {"this_property": ["r²SCAN single point with band energies (11 atoms, 196 k-points, bands at 40 k-points): 16 s on 4 vCPUs (AMD EPYC).", "r²SCAN single point with band energies, 6 runs (11 atoms, 196 k-points): from 11 s (bands at 216 k-points) to 23 s (bands at 528 k-points) on 16 vCPUs (AMD EPYC), summing to 1.8 min.", "BoltzTraP2, band interpolation and Boltzmann transport, 4 runs (11 atoms, 6 bands): from 6 s (40 irreducible k-points) to 8 s (528 irreducible k-points) on 4 vCPUs (AMD EPYC), summing to 28 s.", "Together these used 31 vCPU-minutes."]}}